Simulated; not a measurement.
{"formula": "Sr2PtTiO6", "space_group": "I4/m", "property": "Seebeck coefficient against doping and temperature", "of": {"carriers": "holes"}, "method": {"name": "Boltzmann equation at a constant relaxation time, on r²SCAN's bands with spin–orbit coupling", "program": "The DFT code and BoltzTraP2 26.3.1", "known_error": "In our only tests with gaps over 1 eV in r²SCAN, on three oxides and TiCoSb, whose gaps reach 2.2 eV, it fell short of all 14 measured coefficients, typically by a third."}, "notes": ["Each mass is that of one parabolic band with as many holes and the same conductivity or Seebeck coefficient. Those are of the holes alone, and count the undoped crystal's own among them.", "The values without an axis are for grains of all orientations side by side.", "While one sign of carrier conducts, the coefficient depends on how the relaxation time changes with energy, and not on its length. The second set of values has scattering in proportion to the density of states, which in doped crystals missed measurements by more, nearly always falling short, and sometimes had the wrong sign.", "Doping only moves the Fermi level in the static crystal's bands, which is crude at 10²¹ per cm³. Phonon drag and polarons are left out, and whether the crystal can be so doped or so heated isn't calculated.", "The remaining notes are on the crystal's structure and ground state.", "In our tests on compounds of Rh, Ir, Pd, Pt or Au with oxygen or a halogen, the gap in r²SCAN was typically 30 to 50% narrower than HSE06's, which may itself be too wide.", "With spin–orbit coupling a gap in r²SCAN is usually too narrow, so it needn't be nearer the real one than the gap without."], "caution": "Some of these results are doubtful; see the notes after them.", "values": {"net_doping_per_cm3": [1e+18, 1e+19, 1e+20, 1e+21], "seebeck_coefficient_microvolt_per_K": {"300 K": [699, 501, 309, 141], "600 K": [789, 590, 393, 200], "900 K": [504, 622, 427, 230]}, "seebeck_coefficient_with_scattering_by_density_of_states_microvolt_per_K": {"300 K": [587, 390, 204, 92], "600 K": [730, 532, 338, 171], "900 K": [-92, 579, 401, 215]}, "seebeck_coefficient_by_axis_microvolt_per_K": {"a": {"300 K": [704, 507, 315, 147], "600 K": [797, 599, 402, 208], "900 K": [404, 628, 436, 238]}, "c": {"300 K": [692, 494, 303, 134], "600 K": [777, 579, 381, 188], "900 K": [679, 612, 415, 218]}}, "conductivity_over_relaxation_time_1e18_per_ohm_m_s": {"300 K": [0.011, 0.11, 1.1, 10], "600 K": [0.0096, 0.096, 0.95, 9.2], "900 K": [0.011, 0.087, 0.87, 8.4]}, "conductivity_over_relaxation_time_by_axis_1e18_per_ohm_m_s": {"a": {"300 K": [0.0088, 0.088, 0.87, 8.3], "600 K": [0.0081, 0.081, 0.81, 7.9], "900 K": [0.01, 0.077, 0.76, 7.5]}, "c": {"300 K": [0.016, 0.15, 1.5, 14], "600 K": [0.013, 0.13, 1.2, 12], "900 K": [0.012, 0.11, 1.1, 10]}}, "undoped_seebeck_coefficient_microvolt_per_K": {"600 K": -840, "900 K": -596}, "undoped_seebeck_coefficient_with_scattering_by_density_of_states_microvolt_per_K": {"600 K": -1063, "900 K": -728}, "undoped_seebeck_coefficient_by_axis_microvolt_per_K": {"a": {"600 K": -952, "900 K": -650}, "c": {"600 K": -63, "900 K": -350}}, "undoped_conductivity_over_relaxation_time_1e18_per_ohm_m_s": {"600 K": 0.00011, "900 K": 0.012}, "undoped_conductivity_over_relaxation_time_by_axis_1e18_per_ohm_m_s": {"a": {"600 K": 0.00015, "900 K": 0.015}, "c": {"600 K": 4.3e-05, "900 K": 0.0065}}, "undoped_carriers_of_each_sign_per_cm3": {"600 K": 1700000000000000.0, "900 K": 1.9e+17}, "fermi_level_below_the_valence_band_top_eV": {"300 K": [-0.13, -0.07, -0.01, 0.07], "600 K": [-0.34, -0.22, -0.1, 0.04], "900 K": [-0.56, -0.38, -0.2, -0.01]}, "conductivity_mass_in_electron_masses": {"300 K": [2.6, 2.6, 2.6, 2.8], "600 K": [2.9, 2.9, 3.0, 3.1], "900 K": [3.2, 3.2, 3.3, 3.4]}, "seebeck_mass_in_electron_masses": {"300 K": [4.9, 4.9, 5.1, 5.6], "600 K": [4.9, 4.9, 4.9, 4.8], "900 K": [4.3, 4.3, 4.3, 4.1]}, "highest_power_factor_over_relaxation_time_1e10_W_per_m_K2_s": {"300 K": 20, "600 K": 36, "900 K": 44}, "doping_at_that_power_factor_per_cm3": {"300 K": 1e+21, "600 K": 1e+21, "900 K": 1e+21}, "seebeck_coefficient_at_that_power_factor_microvolt_per_K": {"300 K": 143, "600 K": 200, "900 K": 230}, "gap_of_these_bands_eV": 1.25}, "structure": {"cell": {"a": 5.528, "c": 7.913}, "sites": [["Sr", "4d", 0, 0.5, 0.25], ["Pt", "2a", 0, 0, 0], ["Ti", "2b", 0, 0, 0.5], ["O", "4e", 0, 0, 0.2531], ["O", "8h", 0.2193, 0.2879, 0]], "relaxed_in": "r²SCAN", "starting_structure": "a calculated one, made by putting other elements into a structure from the Materials Project or the Crystallography Open Database and relaxing it with the learned potential PET-OMat"}, "ground_state": {"method": "r²SCAN", "program": "dft", "energy_above_hull_meV_per_atom": 0, "magnetic_order": "none"}, "notes_on_the_results": {"notes": ["The undoped crystal's own electrons and holes change the coefficient by 10 μV/K or more up to 10¹⁸ per cm³ at 900 K, and the second set's often at heavier doping and lower temperature too. Those values hang on the gap, and on giving electrons and holes the same relaxation time. r²SCAN usually makes a gap too narrow. HSE06 gives these bands a gap of 2.48 eV.", "The bands have a gap of 1.25 eV, against a gap of 1.36 eV without spin–orbit coupling.", "Within 0.3 eV of their top, the valence bands have maxima at the zone-boundary point k = (0, 0, 1) (one valley) and at the zone-boundary point k = (0.5, 0.5, 0) (2 valleys, 0.04 eV lower). Here k is in the reciprocal axes of the conventional cell. Valleys with a barrier of under 15 meV between them count as one. Where two bands cross, the interpolation can make the crossing look like a valley.", "The sums count the calculated bands' states within 1.2 eV of the band edges, with BoltzTraP2's limit on the Fermi function's argument (fd._FD_XMAX) set to 60. For the second set, our script finds the mean squared velocity at each energy in bins of 0.005 meV, on up to eight randomly shifted k-meshes.", "BoltzTraP2 interpolated the bands from 459 k-points that symmetry leaves distinct, and misses further points near the edges by about 1 meV. As a check, the sums were repeated with those further points in the interpolation, with other random shifts. That changes the given tables of Seebeck coefficients and conductivities by 1% or less, with a coefficient's size taken as at least 86 μV/K and at most 500.", "The undoped values hang on the gap, and the coefficient above all on the assumption that electrons and holes have the same relaxation time. At 600 K they hold only for a perfect crystal, since a real one's defects can outnumber so few carriers. At 300 K so few carriers cross the gap that they aren't given.", "The highest power factor is sought among the dopings of 10¹⁷ to 10²¹ per cm³ that give the coefficient the carriers' own sign, and leave the Fermi level within 0.5 eV of the gap. At 600 and 900 K it is still rising at one of those limits."]}, "run_times": {"this_property": ["r²SCAN+SOC single point with band energies, 3 runs (10 atoms, 4×4×4 k-mesh): from 9 s (bands at 48 k-points) to 22 s (bands at 188 k-points) on 16 vCPUs (AMD EPYC), summing to 49 s.", "BoltzTraP2, band interpolation and Boltzmann transport, 2 runs (10 atoms, 5 bands): 12 s (495 irreducible k-points) and 13 s (459 irreducible k-points) on 4 vCPUs (Intel Xeon).", "BoltzTraP2, band interpolation and search for valleys (10 atoms, 5 bands, 459 irreducible k-points): 4 s on 4 vCPUs (Intel Xeon).", "Together these used 15 vCPU-minutes."]}}